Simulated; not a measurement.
{"formula": "V2SiO7", "space_group": "Pa-3", "property": "relaxed structure and formation energy", "method": {"name": "r²SCAN", "program": "dft", "known_error": "On oxides and halides in our tests, it missed measured formation enthalpies by 0.07 eV per atom and volumes by 1% on average. Its competing phases and elements may have used one too. Put on one zero, their energies agreed within 0.13 meV per atom in nine of ten, but about one magnetic run in fifty ended in another state."}, "notes": ["A learned potential took the relaxation's first steps, and DFT finished it. No distortion of lower symmetry was looked for, except any that an order of spins or orbitals brings, so the crystal may be unstable against one.", "The hull is built from a list of measured and predicted phases of these elements, in the same method. Most of those were relaxed by a learned potential and then loosely by DFT, which in a few left the potential's cell as it was.", "In our tests the cohesive energies of 22 transition metals missed by 0.4 eV per atom on average, and a compound carries its elements' errors in proportion.", "A label such as O1 counts that element's sites, in the structure's order.", "The formation energy is relative to bcc V, diamond Si and O₂ molecules.", "Our list of phases has no other structure of this formula, so none was compared.", "The relaxed crystal is itself among the listed phases, one from the Materials Project.", "In our tests on thirteen oxides of pentavalent V, the gap in r²SCAN was from 13% narrower than the measured one to 30% wider, and more often wider."], "structure": {"cell": {"a": 8.146}, "sites": [["V", "8c", 0.3754, 0.3754, 0.3754], ["Si", "4a", 0, 0, 0], ["O", "4b", 0.5, 0.5, 0.5], ["O", "24d", 0.0635, 0.679, 0.3964]], "relaxed_in": "r²SCAN", "before_relaxation": {"source": "a calculated one from the Materials Project", "space_group": "Pa-3", "cell": {"a": 8.324}, "sites": [["V", "8c", 0.3765, 0.3765, 0.3765], ["Si", "4a", 0, 0, 0], ["O", "4b", 0.5, 0.5, 0.5], ["O", "24d", 0.0616, 0.6815, 0.4048]]}}, "values": {"formation_energy_eV_per_atom": -2.582, "energy_above_hull_meV_per_atom": 57, "cohesive_energy_eV_per_atom": 5.97, "band_gap_eV": 2.8, "gap_is_direct": true, "least_direct_gap_eV": 2.8, "density_g_per_cm3": 2.97, "volume_Å3_per_atom": 13.51, "magnetic_order": "none", "dimensions_of_bonding": 3, "is_polar": false, "nearest_neighbours_Å": {"V–O": 1.68, "Si–O": 1.76}, "neighbours": {"V": "4 O (3 at 1.68 and 1 at 1.76 Å) [VO₄ tetrahedron]", "Si": "6 O at 1.76 Å [SiO₆ octahedron]", "O1": "2 V at 1.76 Å (180° apart)", "O2": "1 V at 1.68 Å and 1 Si at 1.76 Å (V–O–Si 157°)"}, "shortest_distances_of_other_pairs_Å": {"V–Si": 3.38, "V–V": 3.52}, "lowest_mixture_of_other_formulas": [{"formula": "V2O5", "space_group": "P4/nmm", "share_of_atoms": 0.7, "formation_energy_eV_per_atom": -2.475, "structure_is_from": "our own calculations"}, {"formula": "SiO2", "space_group": "P3_221", "share_of_atoms": 0.3, "formation_energy_eV_per_atom": -3.021, "structure_is_from": "the Materials Project"}], "energy_above_that_mixture_meV_per_atom": 57}, "notes_on_the_results": {"notes": ["The V₂O₅ in the mixture lies 9 meV per atom below a measured form, which is in space group Pmmn (COD 2020756).", "No moments survive from a start with parallel spins.", "The band gap is direct, at Γ."]}, "run_times": {"relaxation_and_ground_state": ["The learned potential PET-OMat, first guess at the structure, which DFT may not use (40 atoms): 9 s on 4 vCPUs (Intel Xeon).", "r²SCAN single point (40 atoms, 3×3×3 k-mesh, spin-polarised): 24 s on 4 vCPUs (AMD EPYC).", "r²SCAN single point (40 atoms, 5×5×5 k-mesh): 7 s on 16 vCPUs (AMD EPYC).", "r²SCAN relaxation (40 atoms, 3×3×3 k-mesh, 7 steps): 8 s on 16 vCPUs (AMD EPYC).", "r²SCAN single point with band energies (40 atoms, 3×3×3 k-mesh, bands at 31 k-points): 13 s on 16 vCPUs (AMD EPYC).", "r²SCAN single point with band energies (40 atoms, 3×3×3 k-mesh, bands at 3 k-points): 14 s on 4 vCPUs (AMD EPYC).", "Together these used 11 vCPU-minutes."]}}